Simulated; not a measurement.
{"formula": "SrNH", "space_group": "Pnma", "property": "large polarons", "method": {"name": "r²SCAN, by Fröhlich's model and Feynman's solution of it, from the band masses, the Born charges and the vibrations at Γ", "program": "dft", "known_error": "In our tests on six simple semiconductors and halides, the electrons' coupling lay within 20% of the value that follows from measurements in five (listed by Devreese, arXiv:cond-mat/0004497) and was half of it in CuCl (whose measured phonon we took from memory), and holes, edges of d or f bands and compounds of Pb, Bi or Po weren't tested."}, "notes": ["Masses are in electron masses, at the polar phonons' energy from each band edge, and α is the Fröhlich coupling. The model leaves out short-range forces, which can trap a carrier whatever its α.", "Here k is in the reciprocal vectors of the cell that is given.", "The remaining notes are on the crystal's structure and ground state.", "The gap in r²SCAN is typically 20 to 30% too narrow, by our tests."], "caution": "The crystal's structure or ground state is in some doubt; see the notes after the results.", "structure": {"cell": {"a": 7.535, "b": 3.945, "c": 5.6}, "sites": [["Sr", "4c", 0.1472, 0.25, 0.1918], ["N", "4c", 0.1156, 0.25, 0.7371], ["H", "4c", 0.018, 0.25, 0.6084]], "relaxed_in": "r²SCAN", "starting_structure": "a calculated one from the Materials Project"}, "values": {"electron_frohlich_coupling": 2.8, "electron_polaron_binding_meV": 149, "electron_polaron_mass_m_e": 1.2, "hole_frohlich_coupling": 3.32, "hole_polaron_binding_meV": 177, "hole_polaron_mass_m_e": 2.3, "mean_longitudinal_polar_phonon_meV": 51}, "ground_state": {"method": "r²SCAN", "program": "dft", "energy_above_hull_meV_per_atom": 0, "magnetic_order": "none"}, "notes_on_the_results": {"notes": ["ε∞ is 4.27 and ε₀ is 32.9, and 1/ε∞ − 1/ε₀, as a mean over directions, is 0.202. The longitudinal polar modes that screen most lie at about 53 meV.", "Electrons, at a point near k = (0, 0.46, 0): the conductivity mass is 0.68, and α uses ⟨√m⟩² = 0.72. Summed over the polar modes, α is 2.80, and with a mean phonon of 51 meV the length √(ħ/2mω) is 10.2 Å. The polaron is bound by 149 meV, and its mass is 1.2. Another valley at Γ, 0.05 eV further from the gap, is left out.", "Holes, at Γ: the conductivity mass is 0.94, and α uses ⟨√m⟩² = 1.0. Summed over the polar modes, α is 3.32, and with a mean phonon of 51 meV the length √(ħ/2mω) is 8.7 Å. The polaron is bound by 177 meV, and its mass is 2.3. With the band's anisotropy, the coupling adds to the polaron's mass, to first order, as α = 4.09 would in a round band. By direction and band, the masses run from about 0.32 to 3.4 or more, so one mass stands for them only roughly.", "Each band within 0.12 eV of an edge is calculated out to 0.4 Å⁻¹ from it, and interpolated smoothly between the calculated directions. The conductivity mass is from the carriers' mean squared speed in those bands, by Boltzmann's weights. Their kT is set to two fifths of the phonons' energy, so that a parabolic band's current would be carried at that energy.", "For the coupling and the range of masses, a band is taken as a parabola in each direction, which understates α and the polaron's mass where it flattens further out. Where it doesn't reach the phonons' energy, the parabola is fitted where it comes nearest to that, and is rough. In the coupling, a split-off band counts by its Boltzmann factor at 300 K, or is left out if it's over 0.04 eV away and flat in some direction. A polaron's mass is the conductivity mass times the factor that Feynman's whole solution gives for the ellipsoid that best fits its band.", "The remaining notes are on the crystal's structure and ground state.", "Learned potentials relaxed some other structures of this formula and put them higher, and DFT didn't calculate them, so one may still be lower."]}, "run_times": {"this_property": ["r²SCAN DFPT Γ-point phonons, permittivity and Born charges with their ground state (12 atoms, 96 k-points, further k-points of its own for the field's response): 24 s on 16 vCPUs (AMD EPYC).", "r²SCAN single point with band energies, 5 runs (12 atoms, 48 k-points): from 8 s (bands at 4 k-points) to 14 s (bands at 56 k-points) on 4 vCPUs (Intel Xeon), summing to 52 s.", "Together these used 9.9 vCPU-minutes."]}}